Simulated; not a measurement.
{"formula": "Ti2CuSn", "space_group": "P4/mmm", "property": "magnetic ground state among collinear orders", "method": {"name": "r²SCAN", "program": "dft", "known_error": "On metals with no moment on V to Ni or in an f shell in our tests, it told rightly whether a magnet has a net moment or is an antiferromagnet in 4 of 7, gave moments to 7 of 18 that have no magnetic order, and made weak magnets' moments several times too large. Its competing phases and elements may have used any of our builds. Put on one zero, their energies agreed within 0.13 meV per atom in nine of ten, but about one magnetic run in fifty ended in another state."}, "notes": ["The moments are spins alone, and a site's is that within a sphere whose radius is about 0.4 of its atom's shortest bond.", "The values with spin–orbit coupling rest on a further run, with no atom moved and the spins started along c. All the others leave it out.", "r²SCAN can give a metal moments that are too large, or that the real one lacks, and can choose the wrong order."], "caution": "Some of these results are doubtful; see the notes after them.", "structure": {"cell": {"a": 3.985, "c": 4.202}, "sites": [["Ti", "2e", 0, 0.5, 0.5], ["Cu", "1a", 0, 0, 0], ["Sn", "1c", 0.5, 0.5, 0]], "relaxed_in": "r²SCAN", "starting_structure": "a calculated one from the Alexandria database"}, "values": {"magnetic_order": "antiferromagnetic", "kind_of_order_is_decided_in_this_method": true, "net_moment_μB_per_formula_unit": 0.0, "site_moments_μB": {"Ti": [0.94, -0.94]}, "with_spin_orbit": {"sizes_of_spin_moments_μB": {"Ti": 0.96}}, "without_it_on_the_same_k_points": {"sizes_of_spin_moments_μB": {"Ti": 0.96}}, "list_of_orders": [{"order": "the ground state's order (spins opposed in none of the Ti–Ti pairs at 2.81 Å, none at 3.97 Å and all at 4.22 Å)", "energy_meV_per_magnetic_atom": -26}, {"order": "spins opposed in half of the Ti–Ti pairs at 2.81 Å, half at 3.97 Å and all at 4.22 Å", "energy_meV_per_magnetic_atom": -5.4}, {"order": "parallel spins", "energy_meV_per_magnetic_atom": 0}, {"order": "spins opposed in half of the Ti–Ti pairs at 2.81 Å, half at 3.97 Å and all at 4.22 Å (0.7 μB on Ti)", "energy_meV_per_magnetic_atom": 9.4}, {"order": "spins opposed in all of the Ti–Ti pairs at 2.81 Å, none at 3.97 Å and all at 4.22 Å (0.3 μB on Ti)", "energy_meV_per_magnetic_atom": 55}]}, "ground_state": {"method": "r²SCAN", "program": "dft", "energy_above_hull_meV_per_atom": 36}, "notes_on_the_results": {"notes": ["By their coarse meshes of k-points, the list's energies can be several meV off.", "Spins are parallel out to 3.98 Å, and opposed in all of the Ti–Ti pairs at 4.20 Å and in all at 5.06 Å. The spins form alternating (001) layers, 4.2 Å apart.", "This is the lowest state found from ten collinear starts. The list's distances and energies, per Ti, are from rougher runs with fewer k-points, on the structure relaxed from parallel spins. With the two compared states relaxed and with the full k-points, this state lies 25 meV per Ti below parallel spins. The list leaves out further states, from +17.2 up."]}}